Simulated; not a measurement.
{"formula": "Ti10CrBi4Sb", "space_group": "I422", "property": "electric field gradients and quadrupole couplings", "method": {"name": "r²SCAN", "program": "dft", "known_error": "In our tests on 74 crystals, none a known magnet or with a U, 83 quadrupole couplings lay typically 10% from the measured ones, but small ones can be far off, and in four salts with nearly degenerate d orbitals Fe's Mössbauer splittings were mostly 1.6 to 3 times too large."}, "notes": ["The gradients are for atoms at rest. Vzz is the tensor's principal value of largest size. A coupling is the size of eQVzz/h, for the isotope's tabulated quadrupole moment Q (Stone, IAEA, INDC(NDS)-0833, 2021, and for Bi arXiv:2503.19488). A site's number counts its element's sites in the structure's order. The gradients are calculated with harder PAW data than usual, which can change the gradients at elements other than Bi by about a tenth.", "Spin–orbit coupling is left out, which can move the gradients at and beside Bi and Sb. In our tests it moved some heavy elements' by next to nothing, and Bi's in Bi₂Se₃ by over half.", "The gradients are those of the magnetic state, whose order, uneven filling of the orbitals or slight distortion can give a site a gradient or an asymmetry that the structure's symmetry forbids. Where it makes a site's atoms differ, the largest is given. An NQR line leaves out the hyperfine field of that order, which would split it.", "The remaining notes are on the crystal's structure and ground state.", "r²SCAN puts the magnetic metals Cr, Fe and Co too low in energy beside many of their compounds, so one that has been made can seem unstable, most of all where that element is among its competing phases.", "r²SCAN can give a metal moments that are too large, or that the real one lacks, and can choose the wrong order."], "caution": "Some of these results are doubtful; see the notes after them.", "values": {"sites": {"Ti1": {"Vzz_1e21_V_per_m2": -3.62, "asymmetry": 0.17, "isotope": "49Ti", "quadrupole_coupling_size_MHz": 21.6, "highest_NQR_line_MHz": 4.62}, "Ti2": {"Vzz_1e21_V_per_m2": -2.44, "asymmetry": 0.39, "isotope": "49Ti", "quadrupole_coupling_size_MHz": 14.5, "highest_NQR_line_MHz": 3.07}, "Cr": {"Vzz_1e21_V_per_m2": 2.82, "asymmetry": 0.0, "isotope": "53Cr", "quadrupole_coupling_size_MHz": 10.2, "highest_NQR_line_MHz": 5.11}, "Bi": {"Vzz_1e21_V_per_m2": 31.0, "asymmetry": 0.72, "Vzz_axis": "at 62° to its shortest bond (to Ti)", "isotope": "209Bi", "quadrupole_coupling_size_MHz": 316, "highest_NQR_line_MHz": 50.4}, "Sb": {"Vzz_1e21_V_per_m2": -3.46, "asymmetry": 0.0, "isotope": "121Sb", "quadrupole_coupling_size_MHz": 45.4, "highest_NQR_line_MHz": 13.6}}}, "structure": {"cell": {"a": 10.69, "c": 5.338}, "sites": [["Ti", "4c", 0, 0.5, 0], ["Ti", "16k", 0.0733, 0.2151, 0.7647], ["Cr", "2a", 0, 0, 0], ["Bi", "8j", 0.3358, 0.8358, 0.25], ["Sb", "2b", 0, 0, 0.5]], "relaxed_in": "r²SCAN", "starting_structure": "a calculated one, made by putting other elements into a structure from the Materials Project or the Crystallography Open Database and relaxing it with the learned potential PET-OMat"}, "ground_state": {"method": "r²SCAN", "program": "dft", "energy_above_hull_meV_per_atom": 49, "magnetic_order": "antiferromagnetic"}, "notes_on_the_results": {"notes": ["By Löwdin's projections, Bi's p orbital along the axis of Vzz holds 1.26 electrons, and the two across it 1.31 each on average. These counts move charge from anions to cations, so they compare only between sites with like neighbours, and to about 0.03 electron. In our tests an imbalance of under 0.2 electron followed the gradient poorly.", "At Ti1, Ti2, Cr and Sb, a coarser mesh of k-points may change the gradient by up to a quarter, or by 0.04 × 10²¹ V/m² where it is small."]}, "run_times": {"this_property": ["r²SCAN single point with electric field gradients, 2 runs (32 atoms, spin-polarised, 800 eV cutoff): 4.4 min (80 k-points) and 7.0 min (160 k-points) on 16 vCPUs (AMD EPYC).", "r²SCAN single point (32 atoms, 160 k-points, spin-polarised): 3.5 min on 16 vCPUs (AMD EPYC).", "Together these used 4.0 vCPU-hours."]}}